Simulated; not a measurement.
{"formula": "SnIrSe4", "space_group": "C2/m", "property": "one free layer's structure and bands, and the energy to peel it off the crystal", "method": {"name": "r²SCAN+rVV10", "program": "dft", "known_error": "Layers with moments or a Hubbard U are all but untested against measurement, and in our tests of r²SCAN+rVV10 on others its exfoliation energies lay within the wide scatter of measurements for three crystals and 35% under the one measurement for a fourth, and of gapless layers only graphene has been compared, whose work function it put 0.3 eV too low."}, "notes": ["The layer's values leave out spin–orbit coupling.", "r²SCAN can give a metal moments that the real one lacks, so the layer's may be false, and so may the bands that it has with them.", "The shortest contact between the crystal's layers is Se–Se.", "The layer was relaxed with about 14 Å of vacuum between its images, keeping its symmetry, and wasn't tested for distortions or unstable vibrations. Its cell is converged to about 0.3% by its stress, with any steps made between relaxations in fixed cells.", "The space group and the ground state are the bulk crystal's, as are the sizes of the errors in the later notes, though their warnings about the method hold for the layer too."], "caution": "Some of these results are doubtful; see the notes after them.", "structure": {"free_layer": {"layer_group_in_its_standard_setting": "p2/m11", "cell": {"a": 3.633, "b": 6.614, "gamma": 90.0}, "columns": ["element", "x", "y", "height_Å", "moment_within_its_sphere_μB"], "atoms": [["Sn", 0.0, 0.0, 0.0, 0.0], ["Ir", 0.5, 0.5, 0.0, 0.16], ["Se", 0.5, 0.7955, -1.521, 0.06], ["Se", 0.0, 0.3456, -1.383, 0.08], ["Se", 0.0, 0.6544, 1.383, 0.08], ["Se", 0.5, 0.2045, 1.521, 0.06]], "relaxed_in": "r²SCAN+rVV10"}, "bulk_crystal": {"cell": {"a": 11.545, "b": 3.707, "c": 6.658, "beta": 102.52}, "sites": [["Sn", "2a", 0, 0, 0], ["Ir", "2d", 0, 0.5, 0.5], ["Se", "4i", 0.1198, 0, 0.3964], ["Se", "4i", 0.369, 0, 0.1523]], "relaxed_in": "r²SCAN+rVV10", "starting_structure": "a calculated one from the Alexandria database"}}, "values": {"exfoliation_energy_meV_per_Å2": 25.8, "exfoliation_energy_meV_per_atom": 106, "exfoliation_energy_from_a_better_stacking_meV_per_Å2": 31.9, "layer_band_gap_eV": 0.0, "layer_states_at_fermi_level_per_eV_per_atom": 0.63, "layer_work_function_eV": 5.97, "layer_magnetic_order": "ferromagnetic", "layer_net_moment_μB_per_formula_unit": 0.63, "layer_thickness_between_outermost_nuclei_Å": 3.04, "layer_strain_when_freed_percent": {"least": -2.0, "greatest": -0.7}, "layer_spacing_in_the_crystal_Å": 5.64, "shortest_contact_between_layers_Å": 3.55}, "ground_state": {"method": "r²SCAN+rVV10", "program": "dft", "energy_above_hull_meV_per_atom": 45, "magnetic_order": "none"}, "notes_on_the_results": {"notes": ["By an estimate from runs of rigid layers, the crystal would gain 6.1 meV/Å² by sliding its layers to another stacking.", "Unlike the crystal, the free layer has moments, from a start with parallel spins, which alone was tried."]}, "run_times": {"this_property": ["r²SCAN+rVV10 single point, 11 runs (6 atoms): from 13 s (135 k-points, spin-polarised, cell with vacuum) to 32 s (1,620 k-points) on 16 vCPUs (AMD EPYC), summing to 4.5 min.", "r²SCAN+rVV10 single point (6 atoms, 135 k-points, cell with vacuum): 22 s on 4 vCPUs (AMD EPYC).", "r²SCAN+rVV10 relaxation in a fixed cell, 4 runs (6 atoms, 135 k-points, spin-polarised, cell with vacuum, 5 steps): 21 to 29 s each on 16 vCPUs (AMD EPYC), summing to 97 s.", "r²SCAN+rVV10 single point with band energies (6 atoms, 135 k-points, bands at 161 k-points, spin-polarised, cell with vacuum): 22 s on 16 vCPUs (AMD EPYC).", "Together these used 1.7 vCPU-hours."]}}